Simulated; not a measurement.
{"property": "formation energy and charge levels of a defect in a 2D semiconductor or insulator", "host": "monolayer HfSe₂ (1T)", "formula": "HfSe2", "defect": "P on a site of Se", "symbol": "P_Se", "series": ["Atoms on a site of Se, in monolayer HfSe₂, with what is put in changing", "Monolayers with P on the site of an anion, with the host changing"], "method": "Plane-wave PAW DFT in our DFT code, on a free-standing monolayer that repeats only in its plane, with no symmetry and no vibrations. r²SCAN+rVV10 made 57 rough relaxations in a cell of 36 sites at one k-point, from different sites, remade bonds, random moves and net spins, and from the lowest neutral shapes among 120 relaxations in the learned potential PET-MAD and in another. r²SCAN+rVV10 relaxed the lowest few at each charge in the main cell of 108 sites at Γ, and HSE06, which has no dispersion here, relaxed the lowest few of those, and each charge's shape at the next. r²SCAN+rVV10 also tried HSE06's lowest. rev-vdW-DF2 relaxed only r²SCAN+rVV10's lowest, or failing that HSE06's. Each of these three functionals has its own lattice, which is held. Forces were brought under 0.025 eV/Å. The charges from −2 to +2 were tried. The screened hybrid is a single point on HSE06's structure. It is r²SCAN with a share of exact exchange that follows the sheet's calculated screening, from 8% at short range to 100% at long range. Spin–orbit coupling is only in the values that name it, which are single points with any moment along the normal. Each listed charge's lowest state in the main cell was tested by our DFT code's search for lower electronic states. A charged cell is corrected to a lone defect by our own form of the dielectric-slab correction (after Komsa and others, Phys. Rev. X 4, 031044), with r²SCAN+rVV10's static polarisabilities and the far atoms' potentials.", "lab_check_and_known_error": "This kind missed its lab check for levels, sites and ionisation energies, and passed it for the type of doping. The levels were measured by tunnelling in Mo and W dichalcogenides on substrates, while these sheets are free, and are themselves uncertain by 0.1 to 0.35 eV. With spin–orbit shifts added, HSE06's one-electron levels missed 21 measured depths by 0.30 eV on average (14% of the gap, against a mark of 10%), mostly by being shallower, and ordered 87% of clearly different pairs rightly. Its charge transition levels missed 12 by 0.29 eV (15%), the screened hybrid's by 0.27 (14%), and both ordered only 55% rightly. HSE06 had the measured type of doping in 24 of 26 cases, and the site, shape or spin in 10 of 14, some of them measured on thicker crystals, and two hosts' ionisation energies missed by 3% on average. Before doubtful measurements were set aside those were 25 of 29, 10 of 15 and, for three hosts, 6%. No formation energy was checked against a measurement. In r²SCAN+rVV10, and mostly in Mo and W dichalcogenides, a cell about twice as large moved formation energies and levels by 0.02 eV on average (under 1% of the mean energy or gap), though a shallow carrier's can move by 0.2. In that functional VASP repeated 49 formation energies to 0.02 eV on average (0.7% of their mean size), and 99 levels to under 0.01 eV (0.3% of the gap). In 59 cases from across this kind, a search with three times the starts found an HSE06 state that was over 0.1 eV lower (4% of a typical gap) at 10 of 195 charges, by up to 0.85 eV, though at none in a Mo or W dichalcogenide.", "definitions": "A defect counts as named while its guests stay near their sites and no other atom leaves its own by most of a bond. Other defects of the same atoms, such as swaps, weren't searched in full. Charge transition levels are thermodynamic, between the lowest shapes and spins found at each charge, and include the weakly screened energy of charging a sheet in vacuum. Of the band gaps, only the screened hybrid's and G₀W₀'s have that energy too, so a level just beyond another method's edge (a negative depth) can be inside a free sheet's gap. The screened hybrid's depths can be a few tenths of an eV too large, as its gap is mostly wider than G₀W₀'s and lacks spin–orbit coupling. A substrate or a dielectric would narrow the gap, and make donors and acceptors shallower. A carrier spreads over the cell if its mean weight on the outer half of the atoms is over 60% of that on all. A charge that is only such a carrier isn't counted, and a method that doesn't hold a charge has no value for its levels. A defect that is positive at mid-gap acts as a donor, and one that is negative as an acceptor, while a neutral one may still be a deep trap. There two charges are given where a level lies within 0.1 eV, and a neutral defect's spread carrier counts as given up. The screening length is 2π times the in-plane polarisability. One-electron levels are Kohn–Sham eigenvalues above that method's valence band, aligned by the far atoms with no charge correction. They're among the ten bands on either side of the last filled one, less those that spread over the cell. Without spin or spin–orbit coupling each holds two electrons. HSE06's solid reservoirs have r²SCAN+rVV10's cells, which are scaled to its own minimum unless they hold layers, chains or molecules. In a limit that is rich in one of the host's elements, the monolayer sets the other's, and no further compound is considered. A method in which the monolayer is unstable against its elements has no such limits. Heights count from the bent sheet, and nearest atoms are in Å from the defect's middle, with z along the normal. Moments are Hirshfeld's. A small v is a vacancy.", "notes": ["At the charge -2, r²SCAN+rVV10 didn't hold a further electron at the defect."], "host_values": {"lattice_constants_Å": {"HSE06": [3.771], "r²SCAN+rVV10": [3.755], "rev-vdW-DF2": [3.75]}, "bonds_in_HSE06_Å": {"Hf–Se": [2.68]}, "band_gap_eV": {"HSE06": 1.36, "screened hybrid": 2.06, "r²SCAN+rVV10": 0.95, "rev-vdW-DF2": 0.57, "r²SCAN+rVV10 with spin–orbit coupling": 0.78, "G₀W₀ from r²SCAN, on HSE06's structure": 2.03}, "valence_band_from_the_vacuum_eV": {"HSE06": -6.14, "screened hybrid": -6.49, "r²SCAN+rVV10": -5.9, "rev-vdW-DF2": -5.69, "r²SCAN+rVV10 with spin–orbit coupling": -5.71}, "static_screening_length_in_r²SCAN+rVV10_Å": 133.8, "formation_energy_eV_per_formula_unit": {"HSE06": -4.65, "r²SCAN+rVV10": -4.4, "rev-vdW-DF2": -3.82}}, "formation_energy_when_neutral_eV": {"caution": "Some of these results are doubtful; see the notes after them.", "from black P and solid Se (P3_121)": {"HSE06": 2.45, "r²SCAN+rVV10": 2.18, "rev-vdW-DF2": 1.76}, "on the two limits": "They are lower bounds, since a guest's own compounds with the host's elements may form first, which can raise them by several eV.", "Hf-rich, with P from black P": {"HSE06": 0.13, "r²SCAN+rVV10": -0.02, "rev-vdW-DF2": -0.15}, "Se-rich, with P from black P": {"HSE06": 2.45, "r²SCAN+rVV10": 2.18, "rev-vdW-DF2": 1.76}, "notes_on_the_results": {"caution": ["A carrier spreads over the cell, so this value depends on the cell's size. In r²SCAN+rVV10 it moves by +0.24 eV from Γ to the zone's boundary."]}}, "charge_with_the_Fermi_level_at_mid_gap": {"HSE06": "-1", "screened hybrid": "-1", "r²SCAN+rVV10": "-1", "rev-vdW-DF2": "-1"}, "charges_stable_within_the_gap": {"HSE06": [1, -1], "screened hybrid": [1, 0, -1]}, "charge_transition_levels": [{"transition": "(+2/+1)", "from_the_vacuum_eV": {"HSE06": -6.54, "screened hybrid": -6.56}, "above_the_valence_band_eV": {"HSE06": -0.41, "screened hybrid": -0.06}, "below_the_conduction_band_eV": {"HSE06": 1.77, "screened hybrid": 2.12}}, {"transition": "(+1/0)", "caution": "Some of these results are doubtful; see the notes after them.", "from_the_vacuum_eV": {"HSE06": -5.9, "screened hybrid": -6.07, "r²SCAN+rVV10": -6.28, "rev-vdW-DF2": -6.31, "r²SCAN+rVV10 with spin–orbit coupling": -6.42}, "above_the_valence_band_eV": {"HSE06": 0.24, "screened hybrid": 0.42, "r²SCAN+rVV10": -0.38, "rev-vdW-DF2": -0.62, "r²SCAN+rVV10 with spin–orbit coupling": -0.7}, "below_the_conduction_band_eV": {"HSE06": 1.12, "screened hybrid": 1.63, "r²SCAN+rVV10": 1.33, "rev-vdW-DF2": 1.19, "r²SCAN+rVV10 with spin–orbit coupling": 1.48}, "notes_on_the_results": {"caution": ["A carrier spreads over the cell at one of the two charges, so this value depends on the cell's size. In r²SCAN+rVV10 it moves by +0.10 eV from Γ to the zone's boundary. In HSE06 the charge 0 is never the lowest (negative U)."]}}, {"transition": "(0/-1)", "caution": "Some of these results are doubtful; see the notes after them.", "from_the_vacuum_eV": {"HSE06": -5.9, "screened hybrid": -5.93, "r²SCAN+rVV10": -5.7, "rev-vdW-DF2": -5.5, "r²SCAN+rVV10 with spin–orbit coupling": -5.53}, "above_the_valence_band_eV": {"HSE06": 0.23, "screened hybrid": 0.56, "r²SCAN+rVV10": 0.2, "rev-vdW-DF2": 0.19, "r²SCAN+rVV10 with spin–orbit coupling": 0.19}, "below_the_conduction_band_eV": {"HSE06": 1.13, "screened hybrid": 1.49, "r²SCAN+rVV10": 0.75, "rev-vdW-DF2": 0.38, "r²SCAN+rVV10 with spin–orbit coupling": 0.59}, "notes_on_the_results": {"caution": ["A carrier spreads over the cell, so this is a shallow, band-like level whose depth is mostly set by the cell's size, above all in the screened hybrid. In r²SCAN+rVV10 it moves by -0.23 eV from Γ to the zone's boundary. In HSE06 the charge 0 is never the lowest (negative U)."]}}, {"transition": "(+1/-1)", "from_the_vacuum_eV": {"HSE06": -5.9, "screened hybrid": -6.0, "r²SCAN+rVV10": -5.99, "rev-vdW-DF2": -5.91, "r²SCAN+rVV10 with spin–orbit coupling": -5.97}, "above_the_valence_band_eV": {"HSE06": 0.24, "screened hybrid": 0.49, "r²SCAN+rVV10": -0.09, "rev-vdW-DF2": -0.21, "r²SCAN+rVV10 with spin–orbit coupling": -0.26}, "below_the_conduction_band_eV": {"HSE06": 1.12, "screened hybrid": 1.56, "r²SCAN+rVV10": 1.04, "rev-vdW-DF2": 0.78, "r²SCAN+rVV10 with spin–orbit coupling": 1.04}}], "agreement_of_the_methods": "HSE06, r²SCAN+rVV10 and rev-vdW-DF2 agree on the sign of the formation energy from the elements, and span 0.69 eV, or 28% of the largest. HSE06, screened hybrid, r²SCAN+rVV10 and rev-vdW-DF2 agree on its charge at mid-gap. From the vacuum, the 2 functionals' (+2/+1) levels span 0.02 eV, or 1% of HSE06's gap. From the vacuum, the 4 functionals' (+1/0) levels span 0.41 eV, or 30% of HSE06's gap. From the vacuum, the 4 functionals' (0/-1) levels span 0.43 eV, or 32% of HSE06's gap. From the vacuum, the 4 functionals' (+1/-1) levels span 0.10 eV, or 7% of HSE06's gap.", "states": [{"charge": 2, "method": "HSE06", "net_spin_μB": 1, "structure": "One P lies 0.86 Å inwards and 0.51 Å sideways from a site of Se, with 1 Se at 2.37 Å and 3 Hf at 2.56 (×2) and 2.95 Å.", "largest_moments_μB": ["P 0.43", "Se 0.09", "Se 0.09", "Se 0.05", "Se 0.05"], "Bader_charges_e": ["P -0.58"], "one_electron_levels_in_the_gap_eV": {"HSE06": ["0.53: down, empty, 47% on Se, 36% on P, 17% on Hf"]}, "charge_correction_eV": 1.75, "nearest_atoms": ["P 0.00 0.00 0.65", "Se -1.20 -0.69 -1.27", "Hf 0.66 -2.35 -0.12", "Hf -1.70 1.75 -0.12", "Hf 2.41 1.39 -0.32", "Se 2.35 -0.93 -1.66", "Se 0.37 2.50 -1.67", "Se -3.30 0.37 1.52", "Se -1.34 -3.05 1.53", "Se 4.07 0.25 1.41", "Se 2.25 3.40 1.41", "Se -1.47 3.65 1.52", "Se 2.43 -3.10 1.53", "Hf -3.37 -1.94 0.12"]}, {"charge": 1, "method": "HSE06", "net_spin_μB": 0, "structure": "One P lies 0.72 Å inwards and 0.39 Å sideways from a site of Se, with 1 Se at 2.42 Å and 3 Hf at 2.54 (×2) and 2.75 Å. The sheet bends by 0.2 Å across the cell.", "Bader_charges_e": ["P -0.83"], "one_electron_levels_in_the_gap_eV": {"HSE06": [], "r²SCAN+rVV10 with spin–orbit coupling": []}, "charge_correction_eV": 0.44, "nearest_atoms": ["P 0.00 0.00 0.86", "Se -1.24 -0.71 -1.09", "Hf 0.59 -2.32 0.03", "Hf -1.73 1.68 0.05", "Hf 2.16 1.25 -0.29", "Se -1.44 -3.15 1.64", "Se -3.45 0.33 1.65", "Se 0.21 2.50 -1.67", "Se 2.28 -1.07 -1.68", "Se 2.16 3.34 1.40", "Se 3.98 0.20 1.40", "Se 2.39 -3.15 1.60", "Se -1.54 3.66 1.62", "Hf -3.43 -1.98 0.27"]}, {"charge": 0, "method": "HSE06", "net_spin_μB": 1, "structure": "One P lies 0.10 Å inwards from a site of Se, with 3 Hf at 2.51 Å.", "Bader_charges_e": ["P -1.30"], "holes_spread_over_the_cell": 1, "one_electron_levels_in_the_gap_eV": {"HSE06": [], "r²SCAN+rVV10 with spin–orbit coupling": []}, "nearest_atoms": ["P 0.00 0.00 1.49", "Hf 0.00 -2.08 0.09", "Hf -1.81 1.04 0.09", "Hf 1.80 1.04 0.08", "Se -0.01 2.19 -1.54", "Se 1.90 -1.10 -1.55", "Se -1.91 -1.10 -1.54", "Se 1.90 -3.28 1.58", "Se -1.90 -3.28 1.59", "Se -1.89 3.28 1.59", "Se 1.89 3.28 1.58", "Se -3.79 -0.01 1.59", "Se 3.79 -0.01 1.58"], "next_states_found": [{"higher_by_eV": {"HSE06": 0.15}, "net_spin_μB": 1, "structure": "One P lies 0.25 Å inwards from a site of Se, with 3 Hf at 2.57 Å."}]}, {"charge": -1, "method": "HSE06", "net_spin_μB": 0, "structure": "One P lies 0.09 Å inwards from a site of Se, with 3 Hf at 2.51 Å.", "Bader_charges_e": ["P -1.33"], "one_electron_levels_in_the_gap_eV": {"HSE06": [], "r²SCAN+rVV10 with spin–orbit coupling": []}, "charge_correction_eV": 0.45, "nearest_atoms": ["P 0.00 0.00 1.50", "Hf 0.00 -2.07 0.09", "Hf 1.80 1.04 0.09", "Hf -1.80 1.04 0.09", "Se 1.90 -1.10 -1.54", "Se 0.00 2.19 -1.54", "Se -1.90 -1.10 -1.54", "Se 1.90 -3.28 1.59", "Se 3.79 0.00 1.59", "Se -1.89 3.29 1.58", "Se -1.90 -3.28 1.59", "Se -3.79 -0.01 1.58", "Se 1.89 3.29 1.58"]}], "run_times": ["r²SCAN+rVV10 single point in our DFT code (36 atoms): 17 s on 4 vCPUs (AMD EPYC).", "r²SCAN+rVV10 rough relaxations of the search, up to eight in turn, in our DFT code, 16 runs (36 atoms): 38 to 1,138 s each on 4 vCPUs (AMD EPYC, Intel Xeon).", "relaxations with a learned potential, and not DFT (36 atoms): 10 s on one shared H100.", "relaxations with the learned potential PET-MAD, and not DFT (36 atoms): 70 s on 16 vCPUs (AMD EPYC).", "r²SCAN+rVV10 single point in our DFT code, 5 runs (108 atoms): 50 to 214 s each on 16 vCPUs (AMD EPYC, Intel Xeon).", "r²SCAN+rVV10 relaxation in our DFT code, 8 runs (108 atoms): 104 to 974 s each on 16 vCPUs (AMD EPYC, Intel Xeon).", "HSE06 single point in our DFT code (108 atoms): 14 s on one H200.", "HSE06 relaxation in our DFT code, 3 runs (108 atoms): 837 to 2,142 s each on 16 vCPUs (Intel Xeon).", "HSE06 relaxation in our DFT code, 7 runs (108 atoms): 12 to 38 s each on one H200.", "HSE06 search for a lower electronic state in our DFT code (108 atoms): 44 s on one H100.", "screened hybrid single point in our DFT code (108 atoms): 35 s on one H200.", "screened hybrid single point with a search for a lower electronic state in our DFT code (108 atoms): 131 s on one H100.", "rev-vdW-DF2 single point in our DFT code (108 atoms): 38 s on 16 vCPUs (AMD EPYC).", "rev-vdW-DF2 relaxation with a search for a lower electronic state in our DFT code, 4 runs (108 atoms): 101 to 492 s each on 16 vCPUs (AMD EPYC, Intel Xeon).", "HSE06 search for a lower electronic state in our DFT code, 3 runs (108 atoms): 54 to 86 s each on one H200.", "r²SCAN+rVV10 search for a lower electronic state in our DFT code, 3 runs (108 atoms): 334 to 1,300 s each on 16 vCPUs (AMD EPYC, Intel Xeon).", "screened hybrid single point with a search for a lower electronic state in our DFT code (108 atoms): 4,388 s on 16 vCPUs (Intel Xeon).", "r²SCAN+rVV10 spin–orbit single point in our DFT code (108 atoms): 21 s on one H100.", "r²SCAN+rVV10 spin–orbit single point with a search for a lower electronic state in our DFT code (108 atoms): 346 s on 32 vCPUs (AMD EPYC).", "screened hybrid single point with a search for a lower electronic state in our DFT code, 2 runs (108 atoms): 58 to 323 s each on one H200.", "r²SCAN+rVV10 spin–orbit single point with a search for a lower electronic state in our DFT code, 2 runs (108 atoms): 23 to 67 s each on one H200."]}